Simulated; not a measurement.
{"what": "The passage of one Mo atom through monolayer h-BN with a six-atom hole (one ring) whose 6 rim atoms each carry one H.", "series": ["Metals through monolayer h-BN with a six-atom hole (one ring) whose 6 rim atoms each carry one H (the metal changes)", "Mo through openings in monolayer h-BN (the opening changes)", "Mo through sheets with a six-atom hole (one ring) whose 6 rim atoms each carry one H (the sheet changes)"], "method": "Plane-wave PAW DFT in our DFT code, with a smooth cutoff about 510 eV, Gaussian smearing of 0.01 eV, a dipole correction and a search for lower electronic states at each minimum and top. Structures, and every value that names no other method, are from r²SCAN+rVV10 on Γ alone, at its own lattice constant. The values of HSE06+rVV10, rev-vdW-DF2, RPBE are single points at those structures, and not their own minima or saddles. HSE06's rVV10 has our DFT code's own fitted damping. RPBE has no dispersion. The periodic cell is neutral, with one guest, and the sheet free-standing, with no substrate, metal film or field. Energies are static, with no zero-point or thermal terms, and with collinear spin and no spin–orbit coupling.", "search": "The learned potential PET-MAD-S 1.6 proposed the structures: it dropped the atom on up to ten spots of each face (or of one, where they're alike) and put it at 16 random places in the sheet, all within 3.5 Å of the defect's middle, and relaxed 3 ways through, of which 2 had their minima relaxed in DFT. The minima and tops given here were then relaxed in r²SCAN+rVV10, with every atom free and the cell fixed, the tops by a climbing elastic band. The atom was also dropped into the widest channel in r²SCAN+rVV10 itself. The path is the lowest over all those hops, which may be joined through copies by symmetry. Hops that looked far lower than the highest weren't climbed. No path was tried on which the atom stays behind in place of one of the sheet's, so a lower route may exist.", "lab_check": "The barriers are unchecked, as we found no measured one for a metal's passage through a known opening. Against related measurements, mostly on supported sheets or bulk crystals, r²SCAN+rVV10 missed two of our marks. Taking a top under the free atom's energy plus 0.3 eV as passable, it gave 4 of 5 reported outcomes (3 of them inferred with DFT's help), but not the only one that was blocked, Au at bilayer silica. For K on graphene it gave a binding 46% (0.46 eV) stronger, and a height just over 7% lower, than those on graphite, against marks of 25% and 7%. It met our marks on 6 bond lengths in graphene's holes (1.2% off on average; 4 are EXAFS fits of N-doped carbon powders) and on adatoms' sites and magnetism (5 of 6 right, but not Co's site).", "known_errors": "The search can miss a lower path or minimum. A second one, with other random starts and twice the effort, moved 5 of 58 random cases' barriers by over 0.1 eV: one down by 0.4 eV (53%), and four up by 8 to 14%. Another learned potential led DFT to a barrier over 0.1 eV lower in 2 of 27 (by 4 to 5%), and to such a deeper minimum in 1 of 28 (by 7% of its binding). Cells about twice as large moved 10 barriers by 0.05 eV on average (1.5% of their mean, but 45% of the smallest), and their binding energies by up to 7%, though the cases that depend most on the k-mesh weren't among them. In 4 cases VASP, on the same structures, differed by up to 0.02 eV in the barrier (at most 8%) and up to 0.13 eV in the binding energy (29% of that one).", "definitions": "A minimum counts if the guest has pulled none of the sheet's atoms from its place and lies within 4.3 Å of the defect's axis, or else only where no other was found. A landing is the lowest such one that an atom dropped from that side relaxed into, which can lie within the sheet, or at which the proposed paths stopped at over 0.5 Å from the middle on that side, if the way from there has the same top. A barrier is the path's top over that landing, so it leaves out the energy to get away again afterwards. The binding energy is the free atom's and the empty sheet's, less that of the deepest minimum that counts, which needn't lie on the path. A height is over the sheet's middle plane, as that lies about the atom. The solid metal is bcc Mo.", "doubts": ["Some of these results are doubtful; see the notes after them."], "empty_sheet": {"cell": "B33N33H6", "unstrained_lattice_constant_A": 2.499, "faces_are_alike": true, "widest_straight_channel_radius_to_the_nuclei_A": 1.73, "buckling_A": 0.03, "cell_moment_muB": {"r²SCAN+rVV10": 0.0, "HSE06+rVV10": 0.0, "rev-vdW-DF2": 0.0, "RPBE": 0.0}, "highest_filled_and_lowest_empty_level_from_the_upper_vacuum_eV": {"r²SCAN+rVV10": [-6.09, -1.19], "HSE06+rVV10": [-6.64, -1.07]}, "about": "This is the lowest form that was found from starts near the plain cut. One whose atoms have hopped to other sites could be lower.", "largest_move_as_the_opening_relaxed_A": 0.18}, "free_atom_moment_muB": {"r²SCAN+rVV10": 6.0, "HSE06+rVV10": 6.0, "rev-vdW-DF2": 6.0, "RPBE": 6.0}, "outcome": "A trap lies on the path, out of which the atom has to climb about 2.2 eV in r²SCAN+rVV10, more than the barrier from above. In r²SCAN+rVV10 the cell's moment is 6 μB at the upper landing and 2 at the top, so the barrier assumes that the spin changes freely on the way.", "energies": {"barrier_from_above_eV": {"r²SCAN+rVV10": 0.79, "HSE06+rVV10": 0.8, "rev-vdW-DF2": 0.26, "RPBE": 0.6}, "binding_energy_eV": {"r²SCAN+rVV10": 0.32, "HSE06+rVV10": 0.28, "rev-vdW-DF2": 0.33, "RPBE": -0.08}, "top_over_the_free_atom_eV": {"r²SCAN+rVV10": 0.46, "HSE06+rVV10": 0.52, "rev-vdW-DF2": -0.07, "RPBE": 0.68}, "deepest_minimum_over_the_solid_metal_eV": {"r²SCAN+rVV10": 5.67}, "top_over_the_solid_metal_eV": {"r²SCAN+rVV10": 6.46}, "deepest_minimum_over_an_adatom_on_the_perfect_sheet_eV": {"r²SCAN+rVV10": -0.07, "HSE06+rVV10": -0.04, "rev-vdW-DF2": -0.07, "RPBE": -0.04}, "top_over_an_adatom_on_the_perfect_sheet_eV": {"r²SCAN+rVV10": 0.71, "HSE06+rVV10": 0.75, "rev-vdW-DF2": 0.19, "RPBE": 0.56}}, "agreement": {"barrier_from_above": "The 4 functionals span 0.54 eV (68% of r²SCAN+rVV10's value), and agree on the sign.", "binding_energy": "The 4 functionals span 0.41 eV (128% of r²SCAN+rVV10's value), and differ in sign.", "top_over_the_free_atom": "The 4 functionals span 0.75 eV (163% of r²SCAN+rVV10's value), and differ in sign."}, "landing_from_above": {"height_A": 2.4, "nearest_neighbours_A": {"H": [2.64], "B": [2.86]}, "guest_hirshfeld_moment_muB": 5.55, "guest_bader_charge_e": 0.13, "largest_move_of_a_sheet_atom_A": 0.37, "cell_moment_muB": {"r²SCAN+rVV10": 6.0, "HSE06+rVV10": 6.0, "rev-vdW-DF2": 6.0, "RPBE": 6.0}, "highest_filled_and_lowest_empty_level_from_the_upper_vacuum_eV": {"r²SCAN+rVV10": [-4.51, -1.87], "HSE06+rVV10": [-4.54, -1.95]}}, "top_of_the_path": {"height_A": 0.73, "nearest_neighbours_A": {"H": [1.71], "B": [2.2], "N": [2.36]}, "guest_hirshfeld_moment_muB": 1.89, "guest_bader_charge_e": 0.73, "sheet_bonds_opened": ["B–H from 1.20 to 2.74 Å"], "largest_move_of_a_sheet_atom_A": 1.68, "cell_moment_muB": {"r²SCAN+rVV10": 2.0, "HSE06+rVV10": 4.0, "rev-vdW-DF2": 2.0, "RPBE": 2.0}, "highest_filled_and_lowest_empty_level_from_the_upper_vacuum_eV": {"r²SCAN+rVV10": [-3.25, -2.51], "HSE06+rVV10": [-3.55, -2.29]}, "energy_of_bending_the_sheet_alone_eV": 4.98}, "lower_minimum_with_an_atom_of_the_sheet_out_of_its_place": {"under_the_deepest_that_counts_eV": 1.44, "height_A": -0.19, "from_the_axis_A": 0.98, "nearest_neighbours_A": {"H": [1.7, 1.75, 1.98], "N": [1.99], "B": [2.25]}, "sheet_bonds_opened": ["H–N from 1.00 to 2.97 Å"]}, "path": {"about": "From above to below, in r²SCAN+rVV10. Energies count from the landing from above, and the images' include the smearing's entropy.", "steps": [{"minimum_eV": 0.0, "height_A": 2.4, "nearest_neighbours_A": {"H": [2.64], "B": [2.86]}}, {"hop": "climbed", "top_eV": 0.79, "images_height_A": [2.4, 0.73, 0.08, -0.12, -0.02], "images_eV": [0.0, 0.79, -0.3, -0.23, -1.37], "images_cell_moment_muB": [6.0, 4.0, 2.0, 2.0, 2.0], "its_dips_relaxed": [{"minimum_eV": -1.37, "height_A": -0.03, "nearest_neighbours_A": {"H": [1.7, 1.75, 1.97], "N": [1.99], "B": [2.31]}}]}, {"minimum_eV": -1.37, "height_A": -0.02, "nearest_neighbours_A": {"H": [1.7, 1.75, 1.98], "N": [1.99], "B": [2.31]}}, {"hop": "not climbed, as it looked far lower than the highest"}, {"minimum_eV": -1.44, "height_A": -0.19, "nearest_neighbours_A": {"H": [1.7, 1.75, 1.98], "N": [1.99], "B": [2.25]}}, {"hop": "climbed", "top_eV": -1.02, "images_height_A": [-0.19, 0.15, 0.26, 0.2, 0.02], "images_eV": [-1.44, -1.35, -1.02, -1.33, -1.37], "images_cell_moment_muB": [2.0, 2.0, 2.0, 2.0, 2.0]}, {"minimum_eV": -1.37, "height_A": 0.02, "nearest_neighbours_A": {"H": [1.7, 1.75, 1.98], "N": [1.99], "B": [2.31]}}, {"hop": "a copy of another by symmetry", "top_eV": 0.79, "images_height_A": [0.02, 0.12, -0.08, -0.73, -2.4], "images_eV": [-1.37, -0.23, -0.3, 0.79, 0.0], "images_cell_moment_muB": [2.0, 2.0, 2.0, 4.0, 6.0], "its_dips_relaxed": [{"minimum_eV": -1.37, "height_A": 0.03, "nearest_neighbours_A": {"H": [1.7, 1.75, 1.97], "N": [1.99], "B": [2.31]}}]}, {"minimum_eV": 0.0, "height_A": -2.4, "nearest_neighbours_A": {"H": [2.64], "B": [2.86]}}], "crosses_this_far_from_the_axis_A": 1.0, "higher_paths_tops_eV": [0.9, 1.15]}, "structures": {"about": "Cartesian positions in Å, from r²SCAN+rVV10, of the guest and of 24 of the sheet's atoms about its way.", "cell": [[14.996, 0.0, 0.0], [-7.498, 12.987, 0.0], [0.0, 0.0, 14.0]], "empty": ["B -1.25 3.62 0.00", "N 0.00 2.95 0.00", "B 2.51 -2.89 0.01", "N 2.56 -1.48 0.01", "B 2.53 1.46 0.01", "N 3.75 0.73 0.01", "B 1.25 3.62 0.00", "N 2.51 2.89 0.01", "B 3.76 -0.72 0.01", "N -3.75 0.73 -0.01", "B -2.51 -2.89 -0.01", "N -1.25 -3.62 -0.01", "B -3.76 -0.72 -0.01", "N -2.56 -1.48 -0.02", "B -2.53 1.46 -0.01", "N -2.51 2.89 0.00", "B 0.00 -2.92 0.00", "N 1.25 -3.62 0.00", "H 0.00 -1.73 -0.01", "H -1.69 -0.97 -0.02", "H -1.50 0.86 -0.01", "H 0.00 1.95 0.01", "H 1.50 0.86 0.01", "H 1.69 -0.97 0.02"], "landing_from_above": ["Mo -1.21 0.73 2.24", "B -1.25 3.62 -0.14", "N 0.00 2.96 -0.18", "B 2.51 -2.89 0.12", "N 2.55 -1.48 0.17", "B 2.53 1.46 0.03", "N 3.75 0.73 0.09", "B 1.25 3.62 -0.07", "N 2.51 2.89 -0.01", "B 3.76 -0.72 0.12", "N -3.76 0.72 -0.14", "B -2.51 -2.90 -0.05", "N -1.25 -3.62 0.00", "B -3.76 -0.73 -0.12", "N -2.56 -1.48 -0.16", "B -2.53 1.46 -0.19", "N -2.51 2.89 -0.15", "B 0.00 -2.92 0.05", "N 1.25 -3.61 0.10", "H 0.00 -1.72 0.05", "H -1.69 -0.99 -0.23", "H -1.50 0.86 -0.38", "H 0.01 1.95 -0.26", "H 1.49 0.86 0.03", "H 1.68 -0.97 0.20"], "top_of_the_path": ["Mo -0.46 0.79 0.70", "B -1.30 3.63 -0.10", "N -0.02 2.93 -0.20", "B 2.48 -2.88 0.10", "N 2.53 -1.46 0.12", "B 2.54 1.48 0.37", "N 3.74 0.73 0.20", "B 1.24 3.62 0.00", "N 2.48 2.89 0.11", "B 3.74 -0.72 0.17", "N -3.75 0.73 -0.05", "B -2.53 -2.89 -0.11", "N -1.27 -3.61 -0.06", "B -3.78 -0.72 -0.11", "N -2.59 -1.48 -0.26", "B -2.48 1.43 0.11", "N -2.53 2.90 -0.08", "B -0.03 -2.92 0.06", "N 1.22 -3.61 0.06", "H -0.04 -1.73 0.18", "H -1.74 -0.96 -0.45", "H -0.18 0.38 -0.94", "H 0.00 2.17 -0.90", "H 1.59 0.92 0.89", "H 1.66 -0.96 0.05"]}, "notes_on_the_results": {"doubts": ["The top is a crossing of two electronic states, and not a smooth saddle. Other functionals would put that crossing elsewhere, so their single points there are probably too low."]}, "run_times": ["relaxation with r²SCAN+rVV10 in our DFT code (2 atoms): 4 s on 8 vCPUs (AMD EPYC).", "starting structures, relaxed by the learned potential PET-MAD-S 1.6 (72 atoms): 82 s on 4 vCPUs (AMD EPYC).", "r²SCAN+rVV10 relaxations in our DFT code, with searches for lower electronic states, 18 runs (72 to 73 atoms): 33 to 418 s each on 16 vCPUs (AMD EPYC, Intel Xeon).", "a search for resting places and paths, by the learned potential PET-MAD-S 1.6 (73 atoms): 2,372 s on 8 vCPUs (AMD EPYC).", "r²SCAN+rVV10 climbing elastic band in our DFT code, with a search for lower electronic states at its top, 9 runs (73 atoms): 626 to 4,774 s each on 16 vCPUs (AMD EPYC).", "single points in our DFT code, with searches for lower electronic states, by r²SCAN+rVV10, rev-vdW-DF2, RPBE, 4 runs (1 to 73 atoms): 44 to 206 s each on 16 vCPUs (AMD EPYC).", "HSE06+rVV10 single point in our DFT code, started from r²SCAN+rVV10's, with searches for lower electronic states, 4 runs (1 to 73 atoms): 12 to 31 s each on one H200.", "single points in our DFT code, with searches for lower electronic states, by r²SCAN+rVV10 (72 atoms): 82 s on 16 vCPUs (AMD EPYC).", "r²SCAN+rVV10 relaxation of the solid metal in our DFT code (1 atoms): 9 s on 8 vCPUs (AMD EPYC)."]}